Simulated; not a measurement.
{"formula": "ZnInGaTeSe3", "space_group": "P1", "property": "Pockels effect", "method": {"name": "r²SCAN perturbation theory for χ⁽²⁾, the Raman tensors and the Born charges, and r²SCAN+rVV10 finite displacements for the vibrations at Γ, in a clamped cell at 0 K and at low optical frequency", "program": "The DFT code, with our own scripts for combining those by Veithen, Gonze and Ghosez's formula", "known_error": "In our tests on ten bulk crystals with gaps over 1.5 eV in r²SCAN, a main entry was typically 16% from the measured one and 0.6 to 1.3 times it, but three or four times off against films of AlN and GaN, and other entries were rougher."}, "notes": ["r is in Voigt's notation, with x along a and y in the plane of a and b. Symmetry gives the entries that aren't listed, and all change sign in the inverted crystal.", "Each largest value is over all polarisations of the light and directions of the field. The field's sense, which isn't given, is the one that makes r positive, and its parts' signs follow that.", "A field E changes the refractive index n by −n³rE/2.", "The electrons' and the ions' parts are given for the six largest entries only.", "The values leave out spin–orbit coupling.", "The remaining notes are on the crystal's structure and ground state.", "The gap in r²SCAN+rVV10 is typically 20 to 30% too narrow, by our tests.", "With spin–orbit coupling a gap in r²SCAN+rVV10 is usually too narrow, so it needn't be nearer the real one than the gap without."], "values": {"largest_r_pm_per_V": 5.34, "largest_n3r_pm_per_V": 102, "largest_n3r_over_the_permittivity_along_the_field_pm_per_V": 9.83, "of_the_largest_r": {"light_polarised": "at θ = 54° from z and φ = 50° from x", "field": "at θ = 51° from z and φ = 48° from x", "electrons_part_pm_per_V": 4.62, "ions_part_pm_per_V": 0.72, "clamped_permittivity_along_the_field": 10.4, "vibrations_that_give_most": [{"frequency_cm-1": 112, "part_pm_per_V": 0.95, "kinetic_energy": "48% on Se, 29% on Ga and 21% on Te"}, {"frequency_cm-1": 64, "part_pm_per_V": 0.55, "kinetic_energy": "32% on Te, 28% on Se, 23% on In and 11% on Zn"}, {"frequency_cm-1": 208, "part_pm_per_V": -0.44, "kinetic_energy": "50% on Ga and 31% on Se"}]}, "r_pm_per_V": {"r52": 4.23, "r41": 4.17, "r63": 3.81, "r22": 0.86, "r43": 0.81, "r23": 0.49, "r12": -0.42, "r33": 0.42, "r32": 0.4, "r13": 0.39, "r31": -0.29, "r53": -0.22, "r61": -0.2, "r42": 0.15, "r21": -0.14, "r11": 0.1, "r51": 0.06, "r62": 0.02}, "electrons_parts_pm_per_V": {"r52": 3.52, "r41": 3.49, "r63": 3.55, "r22": 0.47, "r43": 0.35, "r23": 0.67}, "ions_parts_pm_per_V": {"r52": 0.71, "r41": 0.69, "r63": 0.25, "r22": 0.39, "r43": 0.46, "r23": -0.18}, "refractive_indices_for_light_polarised": {"at θ = 58° from z and φ = 32° from x": 2.673, "at θ = 80° from z and φ = 128° from x": 2.692, "at θ = 34° from z and φ = −126° from x": 2.72}}, "structure": {"cell": {"a": 5.818, "b": 5.825, "c": 6.868, "alpha": 113.88, "beta": 113.8, "gamma": 91.31}, "sites": [["Zn", "1a", 0, 0, 0], ["In", "1a", 0.4862, 0.5177, 0.0031], ["Ga", "1a", 0.2585, 0.7765, 0.5142], ["Te", "1a", 0.8811, 0.3746, 0.2923], ["Se", "1a", 0.0983, 0.1192, 0.7326], ["Se", "1a", 0.3786, 0.9176, 0.2747], ["Se", "1a", 0.6223, 0.636, 0.7316]], "relaxed_in": "r²SCAN+rVV10", "starting_structure": "a calculated one from the Open Quantum Materials Database"}, "ground_state": {"method": "r²SCAN+rVV10", "program": "dft", "energy_above_hull_meV_per_atom": 19, "magnetic_order": "none"}, "notes_on_the_results": {"notes": ["The electrons' response keeps r²SCAN's own gap, which is about 1.6 eV on its k-mesh, though a mesh can miss the band edges. The cell is clamped, as above its acoustic resonances, so the part that a piezoelectric strain adds is left out.", "The product n³r is largest for about the same light and field as r.", "The ratio of n³r to the clamped permittivity along the field is largest for about the same light and field as r."]}, "run_times": {"this_property": ["r²SCAN DFPT Raman tensors and χ⁽²⁾ with their ground state (7 atoms, 4×4×4 k-mesh, 448-point k-mesh for the density and further k-points of its own for the field's response): 22 min on 16 vCPUs (Intel Xeon).", "r²SCAN+rVV10 finite-difference Γ-point phonons with their ground state (7 atoms, 96 k-points): 1.9 min on 16 vCPUs (AMD EPYC).", "r²SCAN DFPT permittivity and Born charges with their ground state (7 atoms, 96 k-points, 294-point k-mesh for the density and further k-points of its own for the field's response): 1.9 min on 16 vCPUs (AMD EPYC).", "Together these used 6.9 vCPU-hours."]}}